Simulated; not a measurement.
{"formula": "MgNi2Zn", "space_group": "Fm-3m", "property": "orbital make-up of the electronic states", "method": {"name": "r²SCAN, with Löwdin's projections of the states", "program": "our DFT code", "known_error": "In our tests on 61 crystals, our DFT code and VASP agreed within 0.05 eV on a centre and 1 point on a share nine times in ten, but another choice of orbitals often changes a share by 10 to 60% of itself, and typically moves a centre by 0.1 eV, or by 0.3 for an early metal's d and 0.7 for a metal's p."}, "notes": ["Our DFT code projects the states on free atoms' orbitals, made orthogonal by Löwdin's method, and our own script averages over energy, so counts and shares are approximate.", "A shell's centre is the mean energy of the middle 80% of its filled states, over all its element's atoms, and its marks are the means around their 10% and 90% points. Its count includes its share of the bonds, so a formally empty shell has one too.", "In our tests against measurement (in arXiv:1505.05245 and arXiv:2007.11150), r²SCAN put the d states of Zn and Cd 1.6 to 3.2 eV too high.", "Energies are from the Fermi level, and states are counted down to −12 eV, or −17 for Zn 3d. A shell may have gaps between its marks, so its centre is a mean and needn't be a level. Weight in a distant band can pull a mark far out, and the centre too.", "Densities of states are of both spins, and are converged to about 5%, except beside narrow peaks and in dips. Those at the Fermi level are averaged over about 0.1 eV, so beside a steep edge they take in its tail."], "caution": "Some of these results are doubtful; see the notes after them.", "structure": {"cell": {"a": 5.836}, "sites": [["Mg", "4a", 0, 0, 0], ["Ni", "8c", 0.25, 0.25, 0.25], ["Zn", "4b", 0.5, 0.5, 0.5]], "relaxed_in": "r²SCAN", "starting_structure": "a calculated one from the Alexandria database"}, "values": {"filled_shells": {"Ni 3d": {"electrons_per_atom": 9.1, "centre_eV": -1.81, "lower_mark_eV": -3.1, "upper_mark_eV": -1.0}, "Zn 3d": {"electrons_per_atom": 10.0, "centre_eV": -7.26, "lower_mark_eV": -7.4, "upper_mark_eV": -7.0}}, "states_at_the_fermi_level_per_eV_per_atom": 0.33, "mean_states_per_eV_per_atom_in_ranges_from_the_fermi_level": {"−1.5 to 0 eV": 1.28, "−0.3 to 0 eV": 0.37, "0 to 0.3 eV": 0.47, "0 to 1.5 eV": 0.37}, "shares_at_the_fermi_level_percent": {"Ni 3d": 54, "Zn 3d": 1, "the rest": 46}, "states_at_the_fermi_level_per_eV_per_atom_of_its_element": {"Ni 3d": 0.36, "Zn 3d": 0.008}}, "ground_state": {"method": "r²SCAN", "program": "our DFT code", "energy_above_hull_meV_per_atom": 50, "magnetic_order": "ferromagnetic"}, "notes_on_the_results": {"notes": ["Within 1.5 eV of the Fermi level the density of states, per eV and atom and averaged over about 0.1 eV, is highest (3.72) at the lower end of that range. Within 1.5 eV of the Fermi level it is lowest (0.26) at the upper end of that range.", "The rest of the states lies in shells that aren't named, such as most elements' outer s, or in no orbital, as between the atoms. At the Fermi level it is so large that the named shells are a poor description. Most metals' empty p shells aren't projected on, so their neighbours' counts and shares take in part of that weight.", "The remaining notes are on the crystal's structure and ground state.", "DFT often gives a metal weak moments that the real one lacks, so this one's may not be real."]}, "run_times": {"this_property": ["Our DFT code, r²SCAN single point with density of states (4 atoms, 11×11×11 k-mesh, 19×19×19 k-mesh for the density of states, spin-polarised): 33 s on 4 vCPUs (Intel Xeon)."]}}